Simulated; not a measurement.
{"formula": "LaB3O6", "space_group": "C2/c", "property": "point defect", "of": {"defect": "Si on B's site", "site": ["B", "8f", 0.2264, 0.4304, 0.08]}, "method": {"name": "r²SCAN supercell at one k-point, searched from several starting structures in PBEsol, corrected for its size, and set against HSE06's band edges", "program": "VASP 6.6.1, with our DFT code for the band edges and the permittivity, and pydefect 0.10.1 for the correction", "known_error": "Twenty donors' levels were 0.15 eV from measured ones on average, but the seven deeper than 0.1 eV were 0.4 off and the worst 1.4; formation energies were 0.5 eV off for Schottky and Frenkel pairs, nearly all in halides, and a like calculation of neutral oxygen vacancies was 0.8 eV off."}, "notes": ["Charges from +1 to −1 were calculated, in a supercell of 80 atoms whose images lie 9.9 Å apart. There, at one mean-value k-point, away from Γ, VASP relaxed twelve defect structures with PBEsol, and then, with r²SCAN, the best at each charge that the defect held. A relaxation stops, often at its first step in the second functional, once it is predicted to gain under 4 meV more in the first or 8 meV in the second, and that gain is counted. One that runs out of steps may have up to 50 meV left. The size correction (after Kumagai and Oba) uses a static permittivity of 8.1 to 9.5 by axis. Of two sites it is on the one that is lowest at a charge of +1, by 0.57 eV in PBEsol. Its other charges were started only there, and on another site its levels may differ.", "Only the nearest neighbours are listed, so longer bonds may be left out.", "The remaining notes are on the crystal's structure and ground state.", "The gap in r²SCAN is typically 20 to 30% too narrow, by our tests."], "caution": "Some of these results are doubtful; see the notes after them.", "values": {"stable_charges": null, "transition_levels": null, "formation_energy_with_fermi_level_at_valence_band_top_eV": null, "formation_energy_with_fermi_level_in_mid_gap_eV": null}, "structure": {"cell": {"a": 9.943, "b": 8.177, "c": 6.515, "beta": 127.09}, "sites": [["La", "4e", 0, 0.1994, 0.25], ["B", "4e", 0, 0.7784, 0.25], ["B", "8f", 0.2264, 0.4304, 0.08], ["O", "8f", 0.1029, 0.3123, 0.9893], ["O", "8f", 0.1062, 0.1142, 0.7163], ["O", "8f", 0.2012, 0.4162, 0.4957]], "relaxed_in": "r²SCAN", "starting_structure": "a measured one from the Crystallography Open Database"}, "ground_state": {"method": "r²SCAN", "program": "our DFT code", "energy_above_hull_meV_per_atom": 7, "magnetic_order": "none"}, "notes_on_the_results": {"notes": ["The band edges are HSE06's, by our DFT code, 7.4 eV apart. Aligned by the mean electrostatic potential, HSE06's valence-band top lies 0.85 eV below r²SCAN's, and its conduction-band bottom 1.03 eV above r²SCAN's, whose gap is 5.52 eV with the supercell's settings. Unless it is said below, a deep level stays put while those edges move, so its depth changes by that edge's shift.", "The defect's levels aren't settled, since at a charge of 0 a run didn't finish or didn't settle.", "The study goes on without counting those runs of the defect, so none of the numbers below is settled. As the Fermi level rises through the gap, the defect's charge goes from +1 to −1. (+1/−1) lies 4.79 eV above the valence-band top and 2.60 eV below the conduction-band bottom. It takes more than one electron at once (negative U), and there the charge 0 lies 0.65 eV higher. A missing state could only deepen the donor level.", "At a charge of +1, it has 4 O at 1.57 to 1.67 Å, where B had 3 O at 1.33 to 1.41 Å, and lies 0.5 Å off the site, and one O atom has moved 0.7 Å towards the defect's site. At a charge of −1, it has 3 O at 1.62 to 1.68 Å, where B had 3 O at 1.33 to 1.41 Å, and lies 0.8 Å off the site.", "Formation energy, not settled: 0.66 eV with the Fermi level in mid-gap (−3.04 eV at the valence-band top and −0.85 eV at the conduction-band bottom), under the conditions of growth that favour the defect most, with chemical potentials, counted from the elements at 0 K, of −0.74 eV for Si and −0.17 eV for B, in equilibrium with solid LaBO₃ from the Materials Project, solid La₄B₁₄O₂₇ from the Materials Project, solid B₆O from the Materials Project and solid LaSiBO₅ from the Materials Project. Where the energy is below zero, the defect would form until it had moved the Fermi level. These energies put the crystal 7 meV per atom above its competing phases of other formulas, which is within the functional's error, so it is taken as level with them, which narrows the chemical potentials' range or fixes them.", "At a charge of 0 at least one starting structure didn't settle, or rearranged the whole cell, and is left out. Much of the conduction-band bottom lies on La, whose 4f levels r²SCAN misplaces, so the defect's levels are less sure than usual.", "Another form of this crystal is 5 meV per atom lower, so this one may be unstable to a distortion that this supercell can't hold."]}, "run_times": {"this_property": ["Our DFT code, r²SCAN single point (20 atoms, 48 k-points): 12 s on 4 vCPUs (AMD EPYC).", "Our DFT code, HSE06 single point with band energies (20 atoms, 3×3×3 k-mesh, bands at 2 k-points): 50 s on 16 vCPUs (AMD EPYC).", "Our DFT code, r²SCAN single point with band energies (20 atoms, 100 k-points, bands at 4 k-points): 13 s on 4 vCPUs (AMD EPYC).", "Our DFT code, r²SCAN DFPT Γ-point phonons, permittivity and Born charges with their ground state (20 atoms, 48 k-points, further k-points of its own for the field's response): 25 s on 16 vCPUs (AMD EPYC).", "pydefect, finite-size charge corrections, 11 runs: 2 to 3 s each on 4 vCPUs (AMD EPYC), summing to 30 s.", "Its runs, timed or not, include those on the perfect crystal, and any on an element, but not those behind its hull of competing phases."]}}